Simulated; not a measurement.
{"formula": "Ca2LaGeN", "space_group": "P4/mmm", "property": "electric field gradients and quadrupole couplings", "method": {"name": "r²SCAN", "program": "dft", "known_error": "In our tests on 74 crystals, 83 quadrupole couplings of various elements lay typically 10% from the measured ones, and within 25% four times in five, though small ones can be far off."}, "notes": ["The gradients are for atoms at rest. Vzz is the tensor's principal value of largest size. A coupling is the size of eQVzz/h, for the isotope's tabulated quadrupole moment Q (Stone, IAEA, INDC(NDS)-0833, 2021)."], "caution": "Some of these results are doubtful; see the notes after them.", "structure": {"cell": {"a": 4.802, "c": 5.012}, "sites": [["Ca", "2e", 0, 0.5, 0.5], ["La", "1a", 0, 0, 0], ["Ge", "1c", 0.5, 0.5, 0], ["N", "1b", 0, 0, 0.5]], "relaxed_in": "r²SCAN", "starting_structure": "a calculated one from the Alexandria database"}, "values": {"sites": {"Ca": {"Vzz_1e21_V_per_m2": -8.53, "asymmetry": 0.01, "isotope": "43Ca", "quadrupole_coupling_size_MHz": 8.41, "highest_NQR_line_MHz": 1.8}, "La": {"Vzz_1e21_V_per_m2": -28.1, "asymmetry": 0.0, "isotope": "139La", "quadrupole_coupling_size_MHz": 140, "highest_NQR_line_MHz": 30.0}, "Ge": {"Vzz_1e21_V_per_m2": 1.86, "asymmetry": 0.0, "isotope": "73Ge", "quadrupole_coupling_size_MHz": 8.82, "highest_NQR_line_MHz": 1.47}, "N": {"Vzz_1e21_V_per_m2": -2.02, "asymmetry": 0.0, "Vzz_axis": "along c (towards a neighbouring La)", "isotope": "14N", "quadrupole_coupling_size_MHz": 1.0, "highest_NQR_line_MHz": 0.75}}}, "ground_state": {"method": "r²SCAN", "program": "dft", "energy_above_hull_meV_per_atom": 0, "magnetic_order": "none"}, "notes_on_the_results": {"notes": ["By Löwdin's projections, N's p orbital along the axis of Vzz holds 1.44 electrons, and the two across it 1.42 each on average. These counts move charge from anions to cations, so they compare only between sites with like neighbours, and to about 0.03 electron. In our tests an imbalance of under 0.2 electron followed the gradient poorly.", "At Ca, La and Ge, a coarser mesh of k-points may change the gradient by up to a quarter, or by 0.04 × 10²¹ V/m² where it is small.", "The remaining notes are on the crystal's structure and ground state.", "The ground state's bands, in r²SCAN, touch or overlap only slightly, and that functional can close a real gap."]}, "run_times": {"this_property": ["r²SCAN single point with electric field gradients, 2 runs (5 atoms): 13 s (1,568 k-points) and 46 s (3,380 k-points) on 4 vCPUs (AMD EPYC).", "r²SCAN single point (5 atoms, 700 k-points): 11 s on 4 vCPUs (AMD EPYC).", "Together these used 4.7 vCPU-minutes."]}}